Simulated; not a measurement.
{"property": "how strain changes a point defect's energies", "host": "zinc-blende ZnSe", "formula": "ZnSe", "defect": "Sn on a site of Zn", "symbol": "Sn_Zn", "method": "Plane-wave PAW DFT, in a supercell of 256 sites with one k-point away from Γ, Gaussian smearing of 0.01 eV and no symmetry, at 0 K and without vibrations, dispersion or spin–orbit coupling. Each charge starts from its own lowest site, structure and spin, which a search of many sites, rebonded shapes and random moves had found in r²SCAN and HSE06, without strain. HSE06 relaxed the atoms to 0.005 eV/Å without strain, and to 0.01 at each strain of the series. DD-r²SCAN and r²SCAN each moved the atoms again, without strain. Each method has its own lattice and elastic constants, and its cutoff's middle is 390 eV in HSE06, 450 eV in DD-r²SCAN and 450 eV in r²SCAN. DD-r²SCAN is a dielectric-dependent global hybrid on r²SCAN, whose 15.6% of exact exchange is the inverse of r²SCAN's optical permittivity. G₀W₀ gives only the slope of the host's gap, on r²SCAN's orbitals and lattice and among 6×6×6 k-points. Each relaxed cell was searched for lower electronic states, with an open shell's net spin held. A strained one starts from the unstrained structure and magnetic order, so another form may come lower under strain. Dipoles come from the stress less the perfect supercell's, averaged over the defect's own symmetry. Charged formation energies have Kumagai and Oba's correction, with r²SCAN's static permittivity and its slope in the strain. Their dipoles take the band edge's own slope, in place of the program's estimated offset.", "known_error": "Against measurements, and as a share of their mean size, HSE06 missed the volumes of 12 dopants in Si, Ge, GaAs and diamond by 20% on average, the pressure shifts of 16 levels in Si, Ge, GaAs and InP by 19%, and the traceless dipoles of 6 defects in Si and diamond by 26%, with every clear sign right. Most of those levels' shifts are largely the band's own. No other host was checked, and so no oxide or nitride.", "definitions": "Strain and stress are positive in tension. The conventional cell's a lies along x and its b in the plane of x and y, and tensors are listed as xx, yy, zz, yz, xz and xy. The elastic dipole is minus the formation energy's slope in the strain, with the atoms' chemical potentials fixed. The relaxation volume is that energy's slope in the pressure, where 1 Å³ is 6.24 meV/GPa. It's the crystal's change of volume at a fixed number of sites. An atom's listed neighbours are only its nearest, and may leave out bonds that are over about a tenth longer. A charged defect's values depend on where its electrons go, and have the Fermi level tied to the valence band's top unless they name the conduction band. Where a strain splits either edge, dipoles and slopes take its mean, while the series takes the highest valence state and the lowest conduction one. Under biaxial strain the crystal is a film on the named plane with a free face, and under uniaxial stress a bar along the named direction with free sides, both by linear elasticity.", "notes": [], "host_crystal": {"space_group": "F-43m", "a_b_c_Å": {"HSE06": [5.701, 5.701, 5.701], "DD-r²SCAN": [5.664, 5.664, 5.664], "r²SCAN": [5.667, 5.667, 5.667]}, "volume_per_atom_Å3": {"HSE06": 23.16, "DD-r²SCAN": 22.71, "r²SCAN": 22.74}, "bulk_modulus_GPa": {"HSE06": 62, "DD-r²SCAN": 67, "r²SCAN": 65}, "elastic_constants_in_HSE06_GPa": {"C11": 87, "C12": 50, "C44": 40}, "band_gap_eV": {"HSE06": 2.34, "DD-r²SCAN": 2.82, "r²SCAN": 1.88}, "gap_under_pressure_meV_per_GPa": {"HSE06": 72.1, "DD-r²SCAN": 69.9, "r²SCAN": 65.6, "G₀W₀": 77.5}, "dipole_to_add_per_unit_charge_for_the_conduction_band_in_HSE06_eV": [4.5, 4.5, 4.5, 0.0, 0.0, 0.0]}, "states": [{"charge": 2, "net_spin_μB": 0, "structure_in_HSE06": {"point_group_within_0.04_Å": "-43m", "in_words": "One Sn has 4 Se at 2.56 Å, and lies on a site of Zn, which in the perfect crystal has 4 neighbours at a mean 2.47 Å.", "nearest_atoms_Å": ["Sn 0.00 0.00 0.00", "Se 1.48 1.48 1.48", "Se 1.48 -1.48 -1.48", "Se -1.48 1.48 -1.48", "Se -1.48 -1.48 1.48"]}, "Bader_charges_and_volumes_in_HSE06": "Sn +1.32 e and 21.1 Å³; the perfect host's Se -0.86 e and 31.6 Å³; the perfect host's Zn +0.86 e and 14.7 Å³", "elastic_dipole_eV": {"HSE06": [8.1, 8.1, 8.1, 0.0, 0.0, 0.0], "DD-r²SCAN": [8.7, 8.7, 8.7, 0.0, 0.0, 0.0], "r²SCAN": [8.9, 8.9, 8.9, 0.0, 0.0, 0.0]}, "relaxation_volume_Å3": {"HSE06": 20.9, "DD-r²SCAN": 20.8, "r²SCAN": 21.8}, "relaxation_volume_with_the_Fermi_level_at_the_conduction_band_Å3": {"HSE06": 44.0, "DD-r²SCAN": 43.2, "r²SCAN": 42.8}, "slopes_of_the_formation_energy": {"meV_per_%_of_biaxial_strain": {"(0 0 1)": {"HSE06": -69, "DD-r²SCAN": -71, "r²SCAN": -73}}, "meV_per_%_of_strain_under_uniaxial_stress": {"[1 1 0]": {"HSE06": -35, "DD-r²SCAN": -36, "r²SCAN": -37}}}}, {"charge": 1, "net_spin_μB": 1, "structure_in_HSE06": {"point_group_within_0.04_Å": "-43m", "in_words": "One Sn has 4 Se at 2.69 Å, and lies on a site of Zn, which in the perfect crystal has 4 neighbours at a mean 2.47 Å. The largest moments, in μB, are 0.19 on Sn, 0.16 on Se, 0.16 on Se and 0.16 on Se.", "nearest_atoms_Å": ["Sn 0.00 0.00 0.00", "Se -1.55 1.56 -1.55", "Se -1.55 -1.55 1.56", "Se 1.55 1.55 1.55", "Se 1.56 -1.55 -1.55"]}, "Bader_charges_and_volumes_in_HSE06": "Sn +1.11 e and 24.6 Å³", "elastic_dipole_eV": {"HSE06": [8.2, 8.2, 8.2, 0.0, 0.0, 0.0], "DD-r²SCAN": [8.8, 8.8, 8.8, 0.0, 0.0, 0.0], "r²SCAN": [8.9, 8.9, 8.9, 0.0, 0.0, 0.0]}, "relaxation_volume_Å3": {"HSE06": 21.1, "DD-r²SCAN": 21.1, "r²SCAN": 21.8}, "relaxation_volume_with_the_Fermi_level_at_the_conduction_band_Å3": {"HSE06": 32.7, "DD-r²SCAN": 32.3, "r²SCAN": 32.3}, "slopes_of_the_formation_energy": {"meV_per_%_of_biaxial_strain": {"(0 0 1)": {"HSE06": -70, "DD-r²SCAN": -73, "r²SCAN": -74}}, "meV_per_%_of_strain_under_uniaxial_stress": {"[1 1 0]": {"HSE06": -35, "DD-r²SCAN": -37, "r²SCAN": -37}}}}, {"charge": 0, "net_spin_μB": 0, "structure_in_HSE06": {"point_group_within_0.04_Å": "-43m", "in_words": "One Sn has 4 Se at 2.82 Å, and lies on a site of Zn, which in the perfect crystal has 4 neighbours at a mean 2.47 Å. The host's other largest moves are Se by 0.36 Å, Se by 0.35 Å, Se by 0.35 Å and Se by 0.35 Å.", "nearest_atoms_Å": ["Sn 0.00 0.00 0.00", "Se 1.63 1.63 1.63", "Se 1.63 -1.63 -1.63", "Se -1.63 1.63 -1.63", "Se -1.63 -1.63 1.63"]}, "Bader_charges_and_volumes_in_HSE06": "Sn +0.97 e and 27.5 Å³", "elastic_dipole_eV": {"HSE06": [9.6, 9.6, 9.6, 0.0, 0.0, 0.0], "DD-r²SCAN": [10.2, 10.2, 10.2, 0.0, 0.0, 0.0], "r²SCAN": [10.1, 10.1, 10.1, 0.0, 0.0, 0.0]}, "relaxation_volume_Å3": {"HSE06": 24.7, "DD-r²SCAN": 24.5, "r²SCAN": 24.7}, "slopes_of_the_formation_energy": {"meV_per_%_of_biaxial_strain": {"(0 0 1)": {"HSE06": -81, "DD-r²SCAN": -84, "r²SCAN": -83}}, "meV_per_%_of_strain_under_uniaxial_stress": {"[1 1 0]": {"HSE06": -41, "DD-r²SCAN": -43, "r²SCAN": -42}}}}], "levels": [{"transition": "(+2/+1)", "above_the_valence_band_eV": {"HSE06": 1.21, "DD-r²SCAN": 1.34, "r²SCAN": 0.77}, "growth_of_its_distance_from_the_valence_band_meV_per_GPa": {"HSE06": 1, "DD-r²SCAN": 2, "r²SCAN": 1}, "growth_of_its_distance_from_the_conduction_band_meV_per_GPa": {"HSE06": 71, "DD-r²SCAN": 68, "r²SCAN": 65}}, {"transition": "(+1/0)", "above_the_valence_band_eV": {"HSE06": 1.46, "DD-r²SCAN": 1.66, "r²SCAN": 1.12}, "growth_of_its_distance_from_the_valence_band_meV_per_GPa": {"HSE06": 22, "DD-r²SCAN": 21, "r²SCAN": 18}, "growth_of_its_distance_from_the_conduction_band_meV_per_GPa": {"HSE06": 50, "DD-r²SCAN": 49, "r²SCAN": 48}}], "agreement_of_the_methods": "Each of the defect's volumes and slopes has 3 methods. Of the 14 that aren't close to zero, they agree on every sign, and their range is a median 4% of the largest size. They agree on the order of the charges' volumes. ", "series_in_HSE06": {"hydrostatic_pressure": {"volume_change_%": [-1.5, 0.0, 1.5], "pressure_GPa": [0.97, 0.0, -0.9], "band_gap_eV": [2.405, 2.338, 2.271], "charge_+2": {"change_in_formation_energy_meV": [124, 0, -121], "the_same_at_the_conduction_band_meV": [259, 0, -254], "mean_distance_from_Sn_to_its_4_nearest_Se_Å": [2.548, 2.555, 2.562]}, "charge_+1": {"change_in_formation_energy_meV": [125, 0, -121], "the_same_at_the_conduction_band_meV": [192, 0, -187], "mean_distance_from_Sn_to_its_4_nearest_Se_Å": [2.683, 2.694, 2.704]}, "charge_0": {"change_in_formation_energy_meV": [146, 0, -142], "mean_distance_from_Sn_to_its_4_nearest_Se_Å": [2.813, 2.824, 2.835]}, "(+2/+1)_above_the_valence_band_eV": [1.207, 1.206, 1.206], "(+1/0)_above_the_valence_band_eV": [1.482, 1.461, 1.44]}, "biaxial_strain_on_(0 0 1)": {"strain_%": [-2.0, -1.0, 0.0, 1.0, 2.0], "stress_GPa": [-1.68, -0.82, 0.0, 0.77, 1.49], "volume_change_per_unit_strain": 0.85, "band_gap_eV": [2.349, 2.346, 2.338, 2.247, 2.16], "rise_of_the_valence_top_beyond_its_mean_slope_meV": [60, 28, 0, 51, 98], "what_spin–orbit_coupling_would_add_to_that_rise_meV": [1, 0, 0, -23, -39], "charge_+2": {"change_in_formation_energy_meV": [255, 125, 0, 32, 54], "the_same_at_the_conduction_band_meV": [278, 142, 0, -149, -301], "mean_distance_from_Sn_to_its_4_nearest_Se_Å": [2.547, 2.551, 2.555, 2.559, 2.563]}, "charge_+1": {"change_in_formation_energy_meV": [195, 97, 0, -19, -45], "the_same_at_the_conduction_band_meV": [206, 105, 0, -110, -223], "mean_distance_from_Sn_to_its_4_nearest_Se_Å": [2.683, 2.688, 2.694, 2.7, 2.706]}, "charge_0": {"change_in_formation_energy_meV": [153, 79, 0, -84, -172], "mean_distance_from_Sn_to_its_4_nearest_Se_Å": [2.812, 2.82, 2.824, 2.83, 2.837]}, "(+2/+1)_above_the_valence_band_eV": [1.145, 1.177, 1.206, 1.154, 1.106], "(+1/0)_above_the_valence_band_eV": [1.42, 1.444, 1.461, 1.397, 1.335]}, "uniaxial_stress_along_[1 1 0]": {"strain_%": [-1.0, 0.0, 1.0], "stress_GPa": [-0.81, 0.0, 0.78], "volume_change_per_unit_strain": 0.43, "band_gap_eV": [2.31, 2.338, 2.292], "rise_of_the_valence_top_beyond_its_mean_slope_meV": [45, 0, 26], "what_spin–orbit_coupling_would_add_to_that_rise_meV": [-20, 0, -5], "charge_+2": {"change_in_formation_energy_meV": [124, 0, 16], "the_same_at_the_conduction_band_meV": [68, 0, -76], "mean_distance_from_Sn_to_its_4_nearest_Se_Å": [2.553, 2.555, 2.557]}, "charge_+1": {"change_in_formation_energy_meV": [77, 0, -12], "the_same_at_the_conduction_band_meV": [49, 0, -58], "mean_distance_from_Sn_to_its_4_nearest_Se_Å": [2.691, 2.694, 2.697]}, "charge_0": {"change_in_formation_energy_meV": [33, 0, -50], "mean_distance_from_Sn_to_its_4_nearest_Se_Å": [2.82, 2.824, 2.826]}, "(+2/+1)_above_the_valence_band_eV": [1.159, 1.206, 1.178], "(+1/0)_above_the_valence_band_eV": [1.417, 1.461, 1.423]}}, "run_times": ["HSE06 relaxation and search for lower states of the perfect supercell, in the DFT code (256 atoms): 89 s on one H100.", "HSE06 relaxation and search for lower states, in the DFT code, 3 runs (256 atoms): 95 to 143 s each on one H100.", "HSE06 relaxations and searches for lower states under strain of the perfect supercell, in the DFT code, 3 runs (256 atoms): 170 to 328 s each on one H100.", "HSE06 relaxations and searches for lower states under strain, in the DFT code, 3 runs (256 atoms): 639 to 733 s each on one H100.", "DD-r²SCAN relaxation and search for lower states of the perfect supercell, in the DFT code (256 atoms): 132 s on one H100.", "DD-r²SCAN relaxation and search for lower states, in the DFT code, 3 runs (256 atoms): 134 to 185 s each on one H100.", "r²SCAN relaxation and search for lower states of the perfect supercell, in the DFT code (256 atoms): 343 s on 32 vCPUs (Intel Xeon).", "r²SCAN relaxation and search for lower states, in the DFT code, 3 runs (256 atoms): 602 to 1,099 s each on 32 vCPUs (AMD EPYC 9755, Intel Xeon 6975P-C)."]}